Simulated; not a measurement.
{"capacitor": "A film of wurtzite Zn₀.₆₇Mg₀.₃₃O (0001), 8 cation planes thick, at the polar bulk's lattice, between Al-ended RhAl(001) electrodes", "model": "It's a periodic stack at 0 K, which starts as one domain with abrupt, coherent interfaces, though the search may move their outermost anions. One slab of the electrode joins the film's top to the next image's bottom, which shorts the capacitor. The cell's area is 81.7 Å², each plane has 9 of the film's cations, and the electrodes are strained onto it. The alloy is one ordered arrangement, with the same composition in every layer, and its rarer cations in zigzag chains of neighbours across the film, so its gap can differ from a random alloy's. Unless a change is named, the film starts stoichiometric, in whole bilayers. Polarisation is counted from the flat, layered form's, so it points to the metal-polar face.", "method": "Plane-wave PAW DFT in VASP 6.6.1 at 520 eV, with 3 irreducible k-points, Gaussian smearing of 0.15 eV and no spin. For each face the learned potential PET-MAD proposed structures, from a basin-hopping search of the registry and the outermost atoms' places, at one orientation of the electrode. Where it found several low ones, they were ranked by three DFT steps each, in a film of 6 cation planes whose middle was held as in the bulk. The whole stack's atoms and its third cell vector were then relaxed in r²SCAN+rVV10, with PET-MAD proposing the steps. Every other method is a single point on that structure. A barrier is the distance from the Fermi level to the film's band edge, extrapolated to its outermost cations along the straight line of the electrostatic potential at its middle's atoms, whose slope is the field. In a polar (001) fluorite that line is fitted with a tail from each face, which falls to 31% a plane, so its field is the one that the middle would have without the faces' distortions. r²SCAN+rVV10's edges are those of a crystal that repeats the film's middle, on a Γ-centred mesh and without spin–orbit coupling. Each other method's edges are those, moved by its difference from r²SCAN+rVV10 in the bulk. r²SCAN+rVV10, PBEsol, LDA and RPBE, whose gaps are too small, are each self-consistent in the whole stack. The values with HSE06's edges keep r²SCAN+rVV10's potential and Fermi level in the stack. The polarisation is the Berry phase of the crystal that repeats the middle, and the displacement field adds the electrons' response to the film's field, by PBEsol's optical permittivity. A layer's offset is null where it lacks a fifth or more of the bulk's anions. A contact is a pair within 1.2 times the sum of its covalent radii, and isn't a bond where anions lie between two metals.", "known_errors": "These ideal interfaces miss our marks against measured ones, which are rough, oxidised and full of defects. Our 52 barriers with HSE06's edges are a mean of 0.6 eV (28%) off, counting three that we couldn't calculate as wholly wrong, and their changes between electrodes 0.47 eV (94%), with 71% of signs right. In GaN the Fermi level always came out too near the valence band, by up to 1.2 eV. In our own tests, HSE06 in the whole stack differed from its edges alone by a mean of 0.15 eV, and by up to 0.7 (25%). An electrode twice as thick moved two stacks' barriers by up to 0.07 eV (3%), and Quantum ESPRESSO matched VASP's PBEsol barriers to a mean of 0.01 eV (under 1%). The barriers' changes on switching also miss our mark. Eight are a mean of 0.7 eV (130%) from measured ones, which is worse than guessing no change. SrRuO₃'s screening length on BaTiO₃ is 2.1 and 3.4 times two measured ones. An electrode twice as thick moved two stacks' changes by 0.05 eV (14 and 10%). Faces of nearly the same energy can have very different barriers, and the search can miss a lower one. Between HfO₂, Hf₀.₅Zr₀.₅O₂ and ZrO₂ on one electrode, beyond the usual shift between those films, 30% of the barriers differed by over 0.25 eV (14% of their mean), and the worst by 2.5 eV, which can reverse the change on switching. So such a difference may come from the face that was found, and not from the film or electrode.", "numerical_checks": "The relaxation took 11 DFT points, and left a largest force of 0.053 eV/Å. A single point with spin ended with no moment over 0.05 µB. A finer k-mesh moves PBEsol's barriers by up to 0.024 eV (1.5% of its gap), and the voltage across the film from 0.521 to 0.528 V (by 1%).", "doubts": ["The electrode is strained by up to 5.8%.", "Some of these results are doubtful; see the notes after them."], "the_film's_bulk": {"lattice": "stress-free", "atoms_in_its_cell": 12, "that_cell's_r²SCAN+rVV10_edges_A": [5.607, 5.609, 5.167], "angles_deg": [90.0, 90.0, 120.0], "gaps_eV": {"r²SCAN+rVV10": 2.15, "PBEsol": 1.62, "LDA": 1.66, "RPBE": 1.83, "HSE06": 3.45}, "the_polar_phase's_r²SCAN+rVV10_polarisation_across_the_film_uC_per_cm2": 82.8, "its_PBEsol_optical_permittivity": 4.1}, "the_electrodes": {"crystal": "CsCl-type RhAl", "face": "Al-ended RhAl(001)", "r²SCAN+rVV10_bulk_a_b_c_A": [2.975, 2.975, 2.975], "principal_strains_to_fit_the_film_percent": [-2.0, -5.8], "atomic_planes": 7, "atoms_in_its_first_plane": {"Al": 10}}, "on_switching": {"about": "The downward state is the upward one inverted. Each polarity has its own lowest interfaces, so these include any change in their bonding or registry, which a real electrode may not follow. The effective screening length is ε₀ times the barrier's change over the displacement field's, and is negative where that bonding outweighs the imperfect screening.", "either_electrode": {"electron_barrier_with_the_polarisation_pointing_away_less_towards_it_eV": {"r²SCAN+rVV10": -0.6, "PBEsol": -0.52, "LDA": -0.52, "RPBE": -0.52, "the_methods_agree_in_sign": "yes", "PBEsol_on_a_finer_k-mesh": -0.53}, "r²SCAN+rVV10_effective_screening_length_A": -0.031}}, "polarised_upwards": {"outcome": "It stays polar, with 102% of the bulk's polarisation across its middle.", "between_the_outermost_cation_planes_A": 18.22, "barriers_at_the_bottom_and_top_eV": {"HSE06's edges on r²SCAN+rVV10's line-up": {"for_electrons": [-0.37, 0.23], "for_holes": [3.81, 3.21]}, "r²SCAN+rVV10": {"for_electrons": [-0.77, -0.16], "for_holes": [2.9, 2.29]}, "PBEsol": {"for_electrons": [-0.9, -0.38], "for_holes": [2.51, 1.99]}, "LDA": {"for_electrons": [-0.9, -0.38], "for_holes": [2.55, 2.03]}, "RPBE": {"for_electrons": [-0.78, -0.25], "for_holes": [2.6, 2.07]}, "PBEsol_on_a_finer_k-mesh": {"for_electrons": [-0.92, -0.4], "for_holes": [2.53, 2.0]}}, "upward_field_in_the_film_MV_per_cm": {"r²SCAN+rVV10": 3.3, "PBEsol": 2.9, "LDA": 2.9, "RPBE": 2.9}, "r²SCAN+rVV10_in_the_middle": {"upward_polarisation_of_its_structure_at_no_field_uC_per_cm2": 84.5, "upward_displacement_field_uC_per_cm2": 85.7, "strain_across_the_film_percent": 0.4}, "r²SCAN+rVV10_cation_planes_from_the_bottom": {"height_A": [0.0, 2.59, 5.18, 7.77, 10.36, 12.95, 15.54, 18.22], "cations'_offset_above_their_layer's_anions_A": [0.67, 0.66, 0.64, 0.63, 0.62, 0.61, 0.62, 0.03], "that_offset_in_the_bulk_A": [0.61, 0.61, 0.61, 0.61, 0.61, 0.61, 0.61, 0.61], "states_at_the_Fermi_level_per_eV_and_cation": [0.01, 0.0071, 0.0065, 0.0048, 0.003, 0.0023, 0.0075, 0.042], "cations'_mean_Bader_charge_e": [1.28, 1.39, 1.4, 1.4, 1.4, 1.4, 1.29, 0.86]}, "r²SCAN+rVV10_interfaces": {"bottom": {"outermost_cations_to_the_electrode's_first_plane_A": 2.46, "that_plane's_buckling_A": 0.04, "outermost_non-metals'_heights_beyond_those_cations_A": {"O": [0.64, 0.65, 0.65, 0.66, 0.66, 0.68, 0.7, 0.71, 0.71]}, "contacts_from_the_film_to_the_electrode": [{"pair": "O–Al", "per_nm2": 11.0, "shortest_and_mean_A": [1.78, 1.8]}, {"pair": "Zn–Al", "per_nm2": 1.2, "shortest_and_mean_A": [2.54, 2.54]}, {"pair": "Mg–Al", "per_nm2": 6.1, "shortest_and_mean_A": [3.01, 3.06]}], "this_face_has_reacted": "The electrode took 1 of the film's O in each cell, against 9 of its cations in a plane.", "Bader_charge_of_the_electrode's_nearer_half_e_per_nm2": 7.52, "outermost_non-metals'_mean_Bader_charges_e": {"O": -1.54}, "search": "PET-MAD relaxed 192 structures, and DFT tried 4. In J/m² over the chosen one they had 0.00, 0.20, 0.20, 0.24 in r²SCAN+rVV10, roughly, and 0.00, 0.20, 0.24, 0.31 on PET-MAD."}, "top": {"outermost_cations_to_the_electrode's_first_plane_A": 2.63, "that_plane's_buckling_A": 0.3, "outermost_non-metals'_heights_beyond_those_cations_A": {"O": [-0.8, -0.75, -0.74, -0.7, -0.69, -0.67, 1.27, 1.4, 1.43]}, "contacts_from_the_film_to_the_electrode": [{"pair": "O–Al", "per_nm2": 7.3, "shortest_and_mean_A": [1.78, 1.81]}, {"pair": "Zn–Al", "per_nm2": 7.3, "shortest_and_mean_A": [2.52, 2.71]}, {"pair": "Mg–Al", "per_nm2": 2.4, "shortest_and_mean_A": [3.05, 3.08]}], "the_film_is_reconstructed_here": "Its last bilayer has flipped over, with O outside its cations.", "this_face_has_reacted": "The electrode took 3 of the film's O in each cell, against 9 of its cations in a plane.", "Bader_charge_of_the_electrode's_nearer_half_e_per_nm2": 4.19, "outermost_non-metals'_mean_Bader_charges_e": {"O": -1.51}, "search": "PET-MAD relaxed 192 structures, and DFT tried 4. In J/m² over the chosen one they had 0.03, 0.00, 0.06, 0.03 in r²SCAN+rVV10, roughly, and -0.01, 0.00, 0.03, 0.04 on PET-MAD."}}, "r²SCAN+rVV10_structure": {"formula": "Mg24O72Zn48Al40Rh30", "cell_A": [[5.607, 0.0, 0.0], [-2.804, 14.574, 0.0], [1.705, 7.145, 32.678]], "only_these_atoms_are_printed": "those from 0.7 Å inside the outermost cations' planes to 3.7 Å outside", "atoms_x_y_z_A": "Al 4.37 1.32 -2.49; Al 1.57 1.22 -2.48; Al -1.24 10.07 -2.48; Al -1.20 12.93 -2.46; Al 4.45 4.24 -2.46; Al 1.58 9.99 -2.46; Al 1.63 7.05 -2.45; Al 1.65 4.11 -2.45; Al 1.58 12.93 -2.45; Al -1.18 7.18 -2.44; O 1.37 1.15 -0.71; O -1.43 10.10 -0.71; O 4.39 1.49 -0.70; O 1.57 9.85 -0.68; O 1.79 3.88 -0.66; O 4.59 4.50 -0.66; O 1.74 6.82 -0.65; O 1.69 12.95 -0.65; O -1.11 7.40 -0.64; Zn -0.29 12.88 -0.09; Zn 2.86 11.43 -0.06; Zn 2.87 8.46 -0.05; Mg 2.74 14.54 -0.04; Zn 0.11 2.90 -0.04; Mg 2.93 5.33 0.02; Zn 0.11 5.98 0.06; Mg -0.02 9.07 0.09; Zn 2.78 2.17 0.11; O 2.90 11.34 17.52; O 2.73 4.71 17.53; O -0.02 3.21 17.55; Zn 1.56 12.90 17.69; Mg -0.96 14.48 17.77; Zn -0.25 7.73 17.90; Zn 4.63 1.60 18.27; Mg 4.54 4.69 18.31; Mg 1.72 10.02 18.36; Zn 1.83 3.03 18.43; Zn -0.94 11.07 18.51; Zn 1.67 5.77 18.75; O 1.86 8.42 19.49; O -0.91 8.31 19.62; O -0.90 14.20 19.65; Al 3.26 8.34 20.68; Al 0.49 8.39 20.75; Al 3.26 2.68 20.80; Al 0.60 2.65 20.84; Al 0.43 11.34 20.86; Al -2.19 14.25 20.87; Al 0.39 14.26 20.87; Al 3.38 11.31 20.93; Al 0.50 5.48 20.96; Al 3.29 5.47 20.98"}}, "notes_on_the_results": {"doubts": ["In this stack, the bottom face reacted in the search and isn't abrupt, as the electrode took 1 of the film's O in each cell, against 9 of its cations in a plane.", "In this stack, the top face reacted in the search and isn't abrupt, as the electrode took 3 of the film's O in each cell, against 9 of its cations in a plane.", "In this stack, in r²SCAN+rVV10 a band edge at a face is within 0.3 eV of the Fermi level or past it, so carriers may spill into the film and screen it more than they would with the true gap."]}, "run_times": ["r²SCAN+rVV10 relaxation of the film's bulk crystal in VASP (12 atoms): 1,563 s on 32 vCPUs (AMD EPYC).", "r²SCAN+rVV10, PBEsol, LDA, RPBE, TASK band edges of the film's bulk crystal in VASP (12 atoms): 233 s on 32 vCPUs (AMD EPYC).", "HSE06 band edges of the film's bulk crystal in VASP (12 atoms): 1,247 s on 32 vCPUs (AMD EPYC).", "r²SCAN+rVV10 Berry phases and PBEsol optical permittivity of the film's bulk crystal in VASP (12 atoms): 594 s on 32 vCPUs (AMD EPYC).", "r²SCAN+rVV10 relaxation of an electrode's bulk crystal in VASP (2 atoms): 98 s on 16 vCPUs (AMD EPYC).", "search for an interface's structure with the learned potential PET-MAD, 2 runs (142 atoms): 704 to 902 s each on 32 vCPUs (AMD EPYC).", "first relaxation of a capacitor with the learned potential PET-MAD, 8 runs (178 to 214 atoms): 19 to 26 s each on 8 vCPUs (AMD EPYC).", "r²SCAN+rVV10 relaxation of a capacitor in VASP, with steps from PET-MAD, 9 runs (178 to 214 atoms): 3,886 to 11,318 s each on 32 vCPUs (AMD EPYC, Intel Xeon).", "r²SCAN+rVV10 single point of a capacitor in VASP, with Bader charges by critic2 (214 atoms): 3,203 s on 32 vCPUs (AMD EPYC).", "PBEsol, LDA, RPBE single points of a capacitor in VASP (214 atoms): 4,641 s on 32 vCPUs (AMD EPYC).", "PBEsol single point of a capacitor in VASP (214 atoms): 3,420 s on 32 vCPUs (AMD EPYC).", "r²SCAN+rVV10 single point of a capacitor with spin in VASP (214 atoms): 6,337 s on 32 vCPUs (Intel Xeon).", "r²SCAN+rVV10 band edges and Berry phase of a crystal that repeats the film's middle in VASP (12 atoms): 71 s on 32 vCPUs (Intel Xeon)."]}